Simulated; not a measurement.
{"formula": "Ti4Bi3", "space_group": "I-43d", "property": "Bader charges", "method": {"name": "r²SCAN, with Bader's analysis of the density", "program": "our DFT code", "known_error": "In our tests on over 100 crystals, our DFT code's and VASP's mean charges of an element differed by 0.01 e in the median, and by about 0.3 e at most, in perchlorates, where our DFT code's match a calculation with all the electrons."}, "notes": ["A Bader charge is not an oxidation state: in a salt it's usually smaller, and in an alloy it also counts how the atoms share the space.", "Our own script averages the atoms' charges, and gives any maximum of the density on a bond between two like atoms of a non-metal or metalloid to those atoms.", "Electrons between the atoms, as in an electride, count as an atom's unless the density has a maximum there.", "The values leave out spin–orbit coupling.", "The remaining notes are on the crystal's structure and ground state.", "r²SCAN can give a metal moments that are too large, or that the real one lacks, and can choose the wrong order."], "structure": {"cell": {"a": 8.504}, "sites": [["Ti", "16c", 0.0843, 0.0843, 0.0843], ["Bi", "12a", 0.375, 0, 0.25]], "relaxed_in": "r²SCAN", "starting_structure": "a calculated one from the Open Quantum Materials Database"}, "values": {"mean_charges_e": {"Ti": 1.07, "Bi": -1.42}, "mean_basin_volumes_Å3": {"Ti": 13.7, "Bi": 33.0}}, "ground_state": {"method": "r²SCAN", "program": "our DFT code", "energy_above_hull_meV_per_atom": 74, "magnetic_order": "antiferromagnetic"}, "run_times": {"this_property": ["Our DFT code, r²SCAN single point with Bader charges (14 atoms, 7×7×7 k-mesh, spin-polarised): 52 s on 16 vCPUs (AMD EPYC)."]}}